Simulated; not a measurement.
{"formula": "CaSc2SiN4", "space_group": "Cmcm", "property": "relaxed structure and formation energy", "method": {"name": "r²SCAN", "program": "dft", "known_error": "On compounds other than oxides and halides in our tests, it missed measured formation enthalpies by 0.06 eV per atom and volumes by 1.6% on average. Its competing phases and elements may have used any of our builds. Put on one zero, their energies agreed within 0.13 meV per atom in nine of ten, but about one magnetic run in fifty ended in another state."}, "notes": ["A learned potential took the relaxation's first steps, and DFT finished it. No distortion of lower symmetry was looked for, except any that an order of spins or orbitals brings, so the crystal may be unstable against one.", "The hull is built from a list of measured and predicted phases of these elements, in the same method. Most of those were relaxed by a learned potential and then loosely by DFT, which in a few left the potential's cell as it was.", "In our tests the cohesive energies of 22 transition metals missed by 0.4 eV per atom on average, and a compound carries its elements' errors in proportion.", "A label such as N1 counts that element's sites, in the structure's order.", "Our list of phases has no other structure of this formula, so none was compared.", "The gap in r²SCAN is typically 20 to 30% too narrow, by our tests."], "structure": {"cell": {"a": 3.125, "b": 11.001, "c": 11.002}, "sites": [["Ca", "4c", 0, 0.0988, 0.25], ["Sc", "8f", 0, 0.3694, 0.0365], ["Si", "4c", 0, 0.8279, 0.25], ["N", "4a", 0, 0, 0], ["N", "4c", 0, 0.4155, 0.25], ["N", "8f", 0, 0.2588, 0.6219]], "relaxed_in": "r²SCAN", "before_relaxation": {"source": "a calculated one from the Alexandria database", "space_group": "Cmcm", "cell": {"a": 3.143, "b": 11.067, "c": 11.066}, "sites": [["Ca", "4c", 0, 0.0989, 0.25], ["Sc", "8f", 0, 0.3693, 0.0362], ["Si", "4c", 0, 0.8282, 0.25], ["N", "4a", 0, 0, 0], ["N", "4c", 0, 0.4161, 0.25], ["N", "8f", 0, 0.259, 0.6218]]}}, "values": {"formation_energy_eV_per_atom": -1.718, "energy_above_hull_meV_per_atom": 96, "cohesive_energy_eV_per_atom": 5.96, "band_gap_eV": 1.49, "gap_is_direct": false, "least_direct_gap_eV": 1.81, "density_g_per_cm3": 3.76, "volume_Å3_per_atom": 11.82, "magnetic_order": "none", "dimensions_of_bonding": 3, "is_polar": false, "nearest_neighbours_Å": {"Si–N": 1.7, "Sc–N": 2.13, "Ca–N": 2.55}, "neighbours": {"Ca": "8 N (2 at 2.55, 4 at 2.62 and 2 at 2.96 Å) and 3 Si (2 at 2.97 and 1 at 2.98 Å) [1 more N at 3.48 Å]", "Sc": "6 N at 2.13 to 2.40 Å, 2 Si at 2.86 Å and 5 Sc (1 at 2.98, 2 at 3.13 and 2 at 3.16 Å) [ScN₆ octahedron, uneven bonds, angles 74 to 103°]", "Si": "4 N (2 at 1.70 and 2 at 1.84 Å) and 4 Sc at 2.86 Å [SiN₄ tetrahedron, angles 107 to 117°]", "N1": "4 Sc at 2.16 Å and 2 Ca at 2.96 Å", "N2": "2 Si at 1.84 Å (117° apart), 2 Sc at 2.40 Å and 2 Ca at 2.55 Å", "N3": "1 Si at 1.70 Å, 3 Sc (1 at 2.13 and 2 at 2.30 Å) and 2 Ca at 2.62 Å"}, "shortest_distances_of_other_pairs_Å": {"Ca–Ca": 3.13, "Si–Si": 3.13, "Ca–Sc": 3.54}, "lowest_mixture_of_other_formulas": [{"formula": "ScN", "space_group": "Fm-3m", "share_of_atoms": 0.5, "formation_energy_eV_per_atom": -2.18, "structure_is_from": "the Materials Project"}, {"formula": "CaSiN2", "space_group": "P2_12_12_1", "share_of_atoms": 0.5, "formation_energy_eV_per_atom": -1.449, "structure_is_from": "our own calculations"}], "energy_above_that_mixture_meV_per_atom": 96}, "notes_on_the_results": {"notes": ["Through its 8 N, Ca shares faces with 2 Ca, edges with 10 Sc and 3 Si, and corners with 2 Ca, 4 Sc and 2 Si. Through its 6 N, Sc shares edges with 5 Ca, 5 Sc and 2 Si, and corners with 2 Ca, 3 Sc (Sc–N–Sc 156 to 180°) and 1 Si. Through its 4 N, Si shares edges with 3 Ca and 4 Sc, and corners with 2 Ca, 2 Sc and 2 Si (Si–N–Si 117°).", "The formation energy is relative to fcc Ca, hcp Sc (ferromagnetic in r²SCAN, unlike the real metal; the moments lower that metal by about 40 meV per Sc atom), diamond Si and N₂ molecules.", "The CaSiN₂ in the mixture lies 14 meV per atom below a measured form, which is in space group Pbca (COD 4311197).", "No moments survive from a start with parallel spins.", "The band gap is indirect, from Γ to the zone-boundary point k = (0, 1, 0). The least direct gap lies at the zone-boundary point k = (0, 1, 0). Here k is in the reciprocal axes of the conventional cell."]}, "run_times": {"relaxation_and_ground_state": ["The learned potential PET-MAD, first guess at the structure, which DFT may not use (16 atoms): 16 s on 4 vCPUs (AMD EPYC).", "r²SCAN single point, 2 runs (16 atoms): 16 s (80 k-points, spin-polarised) and 18 s (192 k-points) on 4 vCPUs (AMD EPYC).", "r²SCAN relaxation (16 atoms, 80 k-points, 6 steps): 11 s on 16 vCPUs (AMD EPYC).", "r²SCAN single point with band energies (16 atoms, 40 k-points, bands at 84 k-points): 8 s on 16 vCPUs (AMD EPYC).", "r²SCAN single point with band energies (16 atoms, 40 k-points, bands at 8 k-points): 11 s on 4 vCPUs (AMD EPYC).", "Together these used 9.1 vCPU-minutes."]}}